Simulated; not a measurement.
{"formula": "Rb4FeS4", "space_group": "P4_2/nmc", "property": "electric field gradients and quadrupole couplings", "method": {"name": "r²SCAN+rVV10", "program": "dft", "known_error": "In our tests on 74 crystals, none a known magnet or with a U, 83 quadrupole couplings lay typically 10% from the measured ones, but small ones can be far off, and in four salts with nearly degenerate d orbitals Fe's Mössbauer splittings were mostly 1.6 to 3 times too large."}, "notes": ["The gradients are for atoms at rest. Vzz is the tensor's principal value of largest size. A coupling is the size of eQVzz/h, for the isotope's tabulated quadrupole moment Q (Stone, IAEA, INDC(NDS)-0833, 2021).", "The gradients are those of the magnetic state, whose order, uneven filling of the orbitals or slight distortion can give a site a gradient or an asymmetry that the structure's symmetry forbids. Where it makes a site's atoms differ, the largest is given. An NQR line leaves out the hyperfine field of that order, which would split it.", "The remaining notes are on the crystal's structure and ground state.", "r²SCAN+rVV10 can choose the wrong magnetic order, or give one to a crystal that really has none."], "caution": "The crystal's structure or ground state is in some doubt; see the notes after the results.", "values": {"sites": {"Rb": {"Vzz_1e21_V_per_m2": 3.45, "asymmetry": 0.19, "Vzz_axis": "at 42° to its shortest bond (to S)", "isotope": "87Rb", "quadrupole_coupling_size_MHz": 11.1, "highest_NQR_line_MHz": 5.61}, "Fe": {"Vzz_1e21_V_per_m2": 0.97, "asymmetry": 0.0}, "S": {"Vzz_1e21_V_per_m2": 8.58, "asymmetry": 0.49, "isotope": "33S", "quadrupole_coupling_size_MHz": 14.4, "highest_NQR_line_MHz": 7.48}}}, "structure": {"origin_choice": 2, "cell": {"a": 9.16, "c": 6.708}, "sites": [["Rb", "8g", 0.25, 0.0252, 0.597], ["Fe", "2a", 0.75, 0.25, 0.75], ["S", "8g", 0.25, 0.5411, 0.0871]], "relaxed_in": "r²SCAN+rVV10", "starting_structure": "a calculated one from the Alexandria database"}, "ground_state": {"method": "r²SCAN+rVV10", "program": "dft", "energy_above_hull_meV_per_atom": 69, "magnetic_order": "ferromagnetic"}, "notes_on_the_results": {"notes": ["The remaining notes are on the crystal's structure and ground state.", "Calculated moments can open a gap as narrow as this crystal's in one that is really a metal, as r²SCAN's do in TaSe₂, though a real gap may also be wider."]}, "run_times": {"this_property": ["r²SCAN+rVV10 single point with electric field gradients (18 atoms, 96 k-points, spin-polarised): 24 s on 16 vCPUs (AMD EPYC)."]}}